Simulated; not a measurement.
{"formula": "YOF", "space_group": "F-43m", "property": "large polarons", "method": {"name": "r²SCAN, by Fröhlich's model and Feynman's solution of it, from the band masses, the Born charges and the vibrations at Γ", "program": "dft", "known_error": "In our tests on six simple semiconductors and halides, the electrons' coupling lay within 20% of the value that follows from measurements in five (listed by Devreese, arXiv:cond-mat/0004497) and was half of it in CuCl (whose measured phonon we took from memory), and holes, edges of d or f bands and compounds of Pb, Bi or Po weren't tested."}, "notes": ["Masses are in electron masses, at the polar phonons' energy from each band edge, and α is the Fröhlich coupling. The model leaves out short-range forces, which can trap a carrier whatever its α.", "Here k is in the reciprocal vectors of the cell that is given.", "The remaining notes are on the crystal's structure and ground state.", "The gap in r²SCAN is typically 20 to 30% too narrow, by our tests."], "values": {"electron_frohlich_coupling": 4.63, "electron_polaron_binding_meV": 337, "electron_polaron_mass_m_e": 6.9, "hole_frohlich_coupling": null, "hole_polaron_binding_meV": null, "hole_polaron_mass_m_e": null, "mean_longitudinal_polar_phonon_meV": 68}, "structure": {"cell": {"a": 5.382}, "sites": [["Y", "4a", 0, 0, 0], ["O", "4c", 0.25, 0.25, 0.25], ["F", "4d", 0.75, 0.75, 0.75]], "relaxed_in": "r²SCAN", "starting_structure": "a calculated one from the Materials Project"}, "ground_state": {"method": "r²SCAN", "program": "dft", "energy_above_hull_meV_per_atom": 47, "magnetic_order": "none"}, "notes_on_the_results": {"notes": ["ε∞ is 3.33 and ε₀ is 13.4, and 1/ε∞ − 1/ε₀, as a mean over directions, is 0.225. The longitudinal polar modes that screen most lie at about 70 meV.", "Electrons, at X: the conductivity mass is 2.1, and α uses ⟨√m⟩² = 2.1. Summed over the polar modes, α is 4.63, and with a mean phonon of 68 meV the length √(ħ/2mω) is 5.2 Å. The polaron is bound by 337 meV, and its mass is 6.9. So heavy a carrier, with so short a length, may really be a small polaron, which this model doesn't describe.", "Holes, at a point near k = (1, 0.17, 0.17): the conductivity mass is 3.3, and α uses ⟨√m⟩² = 4.8. Summed over the polar modes, α is 6.97, and with a mean phonon of 68 meV the length √(ħ/2mω) is 3.4 Å. The polaron is bound by 548 meV, and its mass is 280. With the band's anisotropy, the coupling is taken to add to the polaron's mass as α = 9.51 would in a round band. By direction and band, the masses run from about 2.3 to 21 or more, so one mass stands for them only roughly. The polaron's binding and mass are unsure, since so strongly coupled a carrier may well trap itself and hop, which a large polaron's model doesn't describe. None of these numbers for the holes counts as a value, since in r²SCAN another valley at W, or a flat stretch of the band, lies within 0.05 eV of their edge, and the model leaves that out.", "The remaining notes are on the crystal's structure and ground state.", "The crystal lies 47 meV per atom above another structure of this formula, a measured one (COD 2106385) in space group R-3m."]}, "run_times": {"this_property": ["r²SCAN DFPT Γ-point phonons, permittivity and Born charges with their ground state (3 atoms, 6×6×6 k-mesh, further k-points of its own for the field's response): 9 s on 4 vCPUs (AMD EPYC).", "r²SCAN single point with band energies, 6 runs (3 atoms, 6×6×6 k-mesh): from 4 s (bands at 24 k-points) to 6 s (bands at 56 k-points) on 4 vCPUs (AMD EPYC), summing to 30 s.", "Together these used 2.6 vCPU-minutes."]}}